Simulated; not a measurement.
{"series": "TiF2* → TiF* + F* on γ-TiAl(110)", "what_changes": "the layer that covers the face", "about": "These values are gathered from the members' own records, and the series may have further members that aren't given here. A pair of members is compared in the methods that have both. The methods disagree on it if two put it in opposite orders, each by more than any stated margin, and it's otherwise too close to tell if one is within that margin. Signs are counted likewise. A percentage is null where the mean size is within the margin. Agreement between methods doesn't show that they're right.", "quantities": [{"quantity": "the top above the reactants, in eV", "methods_and_checks": ["Plane-wave PAW DFT. rev-vdW-DF2 made the structures and vibrations, from starts that learned potentials proposed, and r²SCAN+rVV10, optB88-vdW and RPBE are single points on those structures. optB88-vdW is close kin to rev-vdW-DF2, so their agreement shows little. RPBE has no dispersion, so it binds large fragments too weakly, to the slab and to each other. A star marks what is adsorbed. Energies are electronic, with no zero-point energy unless they say so. PET-MAD ran with D3 dispersion. A covered cell keeps its whole layer, and no barrier to getting through that is counted. Against 15 barriers of small molecules on Ru, Rh, Ir and NiAl, derived from measurements (three are those of functionals that match molecular beams, one of them RPBE), the mean absolute error was 0.41 eV (46% of the mean size) in rev-vdW-DF2, 0.50 (55%) in r²SCAN+rVV10, 0.35 (39%) in optB88-vdW and 0.16 (18%) in RPBE. On average rev-vdW-DF2 put the 7 from the gas 0.56 eV (77%) too low, the 5 splittings on the surface 0.29 eV (31%) too low and the 3 recombinations 0.28 eV (22%) too high. In rev-vdW-DF2, 29 differences between them of over 0.2 eV (0.87 on average) were 58% off, and 86% had the right sign. So rev-vdW-DF2 missed our pass mark (0.2 eV and 25%, with differences under 50% off and 85% right in sign). RPBE met it. Trends between faces are barely tested. No measured case had a halogen, a precursor or a large ligand, or was on Mo or a silicide. That check is of clean faces. Among spectators only two values were checked, water's binding among O on Ru and CO's barrier to burning among O on Rh (with 0.44 of a layer, against the measured 0.5), and the mean absolute error was 0.18 eV (20% of the mean size) in rev-vdW-DF2, 0.33 (37%) in r²SCAN+rVV10, 0.18 (21%) in optB88-vdW and 0.27 (30%) in RPBE. These are too few for a pass."], "members": [{"member": "none", "rev-vdW-DF2": 1.14, "r²SCAN+rVV10": 1.35, "optB88-vdW": 1.13, "RPBE": 1.11}, {"member": "Al*, 24 in the cell, or 17.5 a nm²", "note": "Its own record lists doubts.", "rev-vdW-DF2": 0.57, "r²SCAN+rVV10": 0.65, "optB88-vdW": 0.55, "RPBE": 0.51}], "agreement": {"margin": 0.05, "all methods but RPBE": {"on_each_member's_sign": {"agree": 2, "disagree": 0}, "on_each_pair's_order": {"agree": 1, "disagree": 0}}, "all methods": {"on_each_member's_sign": {"agree": 2, "disagree": 0}, "on_each_pair's_order": {"agree": 1, "disagree": 0}}, "r²SCAN+rVV10 against rev-vdW-DF2": {"on_each_member's_sign": {"agree": 2, "disagree": 0}, "on_each_pair's_order": {"agree": 1, "disagree": 0}, "mean_difference": 0.145, "mean_absolute_difference_as_percent_of_the_mean_size": 17.0, "mean_absolute_difference_in_changes_between_members_as_percent_of_their_mean_size": 22.8}, "optB88-vdW against rev-vdW-DF2": {"on_each_member's_sign": {"agree": 2, "disagree": 0}, "on_each_pair's_order": {"agree": 1, "disagree": 0}, "mean_difference": -0.015, "mean_absolute_difference_as_percent_of_the_mean_size": 1.8, "mean_absolute_difference_in_changes_between_members_as_percent_of_their_mean_size": 1.8}, "RPBE against rev-vdW-DF2": {"on_each_member's_sign": {"agree": 2, "disagree": 0}, "on_each_pair's_order": {"agree": 1, "disagree": 0}, "mean_difference": -0.045, "mean_absolute_difference_as_percent_of_the_mean_size": 5.3, "mean_absolute_difference_in_changes_between_members_as_percent_of_their_mean_size": 5.3}}}]}